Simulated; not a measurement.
{"formula": "CsCu2I3", "space_group": "Cmcm", "property": "relaxed structure and ground state", "method": {"name": "PBE", "program": "dft", "in_general": "The crystal is relaxed with density functional theory in a plane-wave PAW code, using PBE, a GGA functional, with spin. DFT starts from a learned potential's guess (PET-MAD or PET-OMat) where that lies near the starting structure, and from the starting structure too where the guess goes far. A few collinear magnetic orders are tried wherever a moment survives, and the relaxation keeps the starting symmetry unless such an order lowers it. All this is at 0 K, for perfectly ordered crystals, without zero-point energy, spin–orbit coupling, a Hubbard U or long-range dispersion forces.", "caveats": ["Spin–orbit coupling, which is left out, may narrow this gap. In our tests on 207 iodides, pooled over methods from PBE and r²SCAN to hybrids and G₀W₀, it took 0.2 eV off the gap in the median, and up to 0.5."]}, "values": {"volume_Å3_per_atom": 37.46, "density_g_per_cm3": 4.73, "formation_energy_eV_per_atom": -0.627, "band_gap_eV": 1.82, "least_direct_gap_eV": 1.82, "magnetic_order": "none"}, "structure": {"cell": {"a": 10.191, "b": 13.731, "c": 6.425}, "sites": [["Cs", "4c", 0, 0.1633, 0.25], ["Cu", "8e", 0.3705, 0, 0], ["I", "4c", 0, 0.6226, 0.25], ["I", "8g", 0.2258, 0.8895, 0.25]], "relaxed_in": "PBE", "starting_structure": "a measured one from the Crystallography Open Database", "before_relaxation": {"space_group": "Cmcm", "cell": {"a": 10.548, "b": 13.172, "c": 6.097}, "sites": [["Cs", "4c", 0, 0.1722, 0.25], ["Cu", "8e", 0.351, 0, 0], ["I", "4c", 0, 0.6204, 0.25], ["I", "8g", 0.217, 0.881, 0.25]]}}, "measured": ["Measured at an unlisted temperature: a = 10.548 Å, b = 13.172 Å and c = 6.097 Å (Jiang et al., RSC Advances, 2023; COD 7246302). The relaxed volume is 6.1% larger. In the measured cell, the relaxed fractional coordinates put every atom within 0.21 Å of its measured place."], "notes_on_the_results": {"notes": ["Relaxed CsCu₂I₃: space group Cmcm, 12 atoms in the primitive cell, 37.46 Å³ per atom, 4.73 g/cm³", "Neighbours: Cs has 10 I at 4.02 to 4.41 Å [2 more I at 5.13 Å]. Cu has 3 Cu (1 at 2.64 and 2 at 3.21 Å) and 4 I (2 at 2.66 and 2 at 2.68 Å) [CuI₄ tetrahedron, angles 106 to 121°]. I1 has 4 Cu at 2.68 Å and 2 Cs at 4.35 Å. I2 has 2 Cu at 2.66 Å (74° apart) and 4 Cs (2 at 4.02, 1 at 4.18 and 1 at 4.41 Å).", "DFT ends in this structure both from the starting structure and from a learned potential's guess.", "Formation energy: −0.627 eV per atom, from bcc Cs (space group Im-3m), fcc Cu (space group Fm-3m) and solid I₂ (space group Cmce).", "Magnetism: no moments survive from a start with parallel spins.", "Band gap (PBE): 1.82 eV, direct, at Γ. Spin–orbit coupling, which is left out, may narrow this gap. In our tests on 207 iodides, pooled over methods from PBE and r²SCAN to hybrids and G₀W₀, it took 0.2 eV off the gap in the median, and up to 0.5."]}, "run_times": {"this_calculation": ["PBE single point, 2 runs (12 atoms, 24 k-points, spin-polarised): 19 to 20 s each on 4 vCPUs (Intel Xeon).", "PBE relaxation, 2 runs (12 atoms): 17 s (16 k-points, 7 steps) and 20 s (24 k-points, 8 steps) on 4 vCPUs (AMD EPYC).", "PBE relaxation (12 atoms, 90 k-points, 2 steps): 6 s on 16 vCPUs (AMD EPYC).", "PBE single point with band energies, 2 runs (12 atoms, 24 k-points): 6 s (bands at 4 k-points) and 24 s (bands at 48 k-points) on 4 vCPUs.", "Together these used 8.7 vCPU-minutes."]}}